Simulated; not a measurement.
{"formula": "Ba2FeInO5", "space_group": "Imma", "property": "Bader charges", "method": {"name": "r²SCAN+U (U = 2.5 eV on Fe), with Bader's analysis of the density", "program": "our DFT code", "known_error": "In our tests on over 100 crystals, our DFT code's and VASP's mean charges of an element differed by 0.01 e in the median, and by about 0.3 e at most, in perchlorates, where our DFT code's match a calculation with all the electrons."}, "notes": ["A Bader charge is not an oxidation state: in a salt it's usually smaller, and in an alloy it also counts how the atoms share the space.", "Our own script averages the atoms' charges, and gives any maximum of the density on a bond between two like atoms of a non-metal or metalloid to those atoms.", "The remaining notes are on the crystal's structure and ground state.", "In our tests on oxides, the gap in r²SCAN with a U missed measured ones by 0.5 eV on average, and was about as often too wide as too narrow.", "r²SCAN+U can choose the wrong magnetic order, or give one to a crystal that really has none."], "values": {"mean_charges_e": {"Ba": 1.56, "Fe": 1.72, "In": 1.93, "O": -1.35}, "mean_basin_volumes_Å3": {"Ba": 23.6, "Fe": 10.3, "In": 11.5, "O": 14.8}}, "structure": {"cell": {"a": 5.956, "b": 15.681, "c": 6.125}, "sites": [["Ba", "8h", 0, 0.1183, 0.5043], ["Fe", "4e", 0, 0.25, 0.0613], ["In", "4a", 0, 0, 0], ["O", "4c", 0.25, 0.25, 0.25], ["O", "8g", 0.25, 0.0124, 0.25], ["O", "8h", 0, 0.1436, 0.9293]], "relaxed_in": "r²SCAN+U (U = 2.5 eV on Fe)", "starting_structure": "a guess, made by putting other elements into another crystal's structure, and relaxing or resizing it with learned potentials"}, "ground_state": {"method": "r²SCAN+U", "program": "our DFT code", "energy_above_hull_meV_per_atom": 0, "magnetic_order": "antiferromagnetic"}, "notes_on_the_results": {"notes": ["The remaining notes are on the crystal's structure and ground state.", "The crystal's relaxation began in space group Ima2 with 18 atoms in the primitive cell, and ended within 0.03 Å of the higher symmetry of space group Imma."]}, "run_times": {"this_property": ["Our DFT code, r²SCAN+U single point with Bader charges (36 atoms, 72 k-points, spin-polarised): 89 s on 16 vCPUs (AMD EPYC)."]}}